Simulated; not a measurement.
{"formula": "AgVO3", "space_group": "C2/c", "property": "orbital make-up of the electronic states", "method": {"name": "r²SCAN, with Löwdin's projections of the states", "program": "our DFT code", "known_error": "In our tests on 61 crystals, our DFT code and VASP agreed within 0.05 eV on a centre and 1 point on a share nine times in ten, but another choice of orbitals often changes a share by 10 to 60% of itself, and typically moves a centre by 0.1 eV, or by 0.3 for an early metal's d and 0.7 for a metal's p."}, "notes": ["Our DFT code projects the states on free atoms' orbitals, made orthogonal by Löwdin's method, and our own script averages over energy, so counts and shares are approximate.", "A shell's centre is the mean energy of the middle 80% of its filled states, over all its element's atoms, and its marks are the means around their 10% and 90% points. Its count includes its share of the bonds, so a formally empty shell has one too.", "What a shell has below the lowest energy that is counted, as in the 2s bands of N, O and F, is left out, so its count can be short.", "Energies are from the valence-band top, and states are counted down to −12 eV. A shell may have gaps between its marks, so its centre is a mean and needn't be a level. Weight in a distant band can pull a mark far out, and the centre too.", "The shares of the highest filled and the lowest empty state are means over any states that are degenerate with them. Those within 0.3 eV can differ, since a flatter band nearby can outweigh that state.", "The rest of the states lies in shells that aren't named, such as most elements' outer s, or in no orbital, as between the atoms. Most metals' empty p shells aren't projected on, so their neighbours' counts and shares take in part of that weight.", "The remaining notes are on the crystal's structure and ground state.", "A crystal with this formula and space group has been made, but this one began from another, predicted structure, and needn't have the same arrangement of atoms.", "r²SCAN puts Cu's and Ag's filled d levels too high, so such a compound's gap is typically 0.8 to 1.5 eV too narrow, and can close."], "values": {"filled_shells": {"Ag 4d": {"electrons_per_atom": 9.8, "centre_eV": -1.66, "lower_mark_eV": -3.9, "upper_mark_eV": -0.5}, "V 3d": {"electrons_per_atom": 3.0, "centre_eV": -4.28, "lower_mark_eV": -5.4, "upper_mark_eV": -1.2}, "O 2p": {"electrons_per_atom": 4.8, "centre_eV": -3.6, "lower_mark_eV": -5.2, "upper_mark_eV": -1.3}}, "shares_within_0.3_eV_of_the_valence_band_top_percent": {"Ag 4d": 58, "O 2p": 29, "V 3d": 7, "the rest": 5}, "shares_within_0.3_eV_of_the_conduction_band_bottom_percent": {"V 3d": 71, "O 2p": 20, "Ag 4d": 1, "the rest": 7}, "shares_of_the_highest_filled_state_percent": {"Ag 4d": 58, "O 2p": 33, "V 3d": 3, "the rest": 6}, "shares_of_the_lowest_empty_state_percent": {"V 3d": 74, "O 2p": 16, "Ag 4d": 1, "the rest": 10}}, "structure": {"cell": {"a": 10.722, "b": 9.979, "c": 5.77, "beta": 110.76}, "sites": [["Ag", "4e", 0, 0.0883, 0.25], ["Ag", "4e", 0, 0.7588, 0.25], ["V", "8f", 0.185, 0.4167, 0.234], ["O", "8f", 0.1306, 0.2628, 0.1414], ["O", "8f", 0.1314, 0.4674, 0.48], ["O", "8f", 0.1491, 0.0815, 0.6573]], "relaxed_in": "r²SCAN", "starting_structure": "a calculated one from the Alexandria database"}, "ground_state": {"method": "r²SCAN", "program": "our DFT code", "energy_above_hull_meV_per_atom": 5, "magnetic_order": "none"}, "notes_on_the_results": {"notes": ["The remaining notes are on the crystal's structure and ground state.", "The crystal lies 5 meV per atom above another structure of this formula, one from the Materials Project in space group Cm."]}, "run_times": {"this_property": ["Our DFT code, r²SCAN single point with density of states (20 atoms, 80 k-points, 704-point k-mesh for the density of states): 86 s on 16 vCPUs (Intel Xeon)."]}}